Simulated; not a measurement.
{"formula": "V6GaSi", "space_group": "Amm2", "property": "magnetic moments under pressure", "method": {"name": "r²SCAN, from cells of slightly less and more volume with the shape and atoms relaxed, at 0 K", "program": "dft", "known_error": "In our tests of r²SCAN on three strongly magnetic metals, the net moment's fall with pressure was within 12% of the measured one in two of them, but three times too small in YFe₂, and in 29 crystals whose d ln m/d ln V was 1 or more, another meta-GGA found no magnetic order in half, and typically differed by a factor of two in the rest."}, "caution": "The crystal's structure or ground state is in some doubt; see the notes after the results.", "values": {"log_moment_slope_with_log_volume": 8.44, "hydrostatic_bulk_modulus_GPa": 173}, "structure": {"cell": {"a": 4.273, "b": 5.655, "c": 8.76}, "sites": [["V", "2a", 0, 0, 0], ["V", "2b", 0.5, 0, 0.2649], ["V", "4d", 0, 0.2422, 0.7405], ["V", "4e", 0.5, 0.2474, 0.5272], ["Ga", "2a", 0, 0, 0.478], ["Si", "2b", 0.5, 0, 0.7889]], "relaxed_in": "r²SCAN", "starting_structure": "a calculated one from the Alexandria database"}, "ground_state": {"method": "r²SCAN", "program": "dft", "energy_above_hull_meV_per_atom": 49, "magnetic_order": "antiferromagnetic"}, "notes_on_the_results": {"notes": ["With 2% less and more volume (steps of 0.02 in ln V), and the shape and atoms relaxed, in the same magnetic order, the pressure changes by +3.61 and −3.30 GPa, which is a bulk modulus of 173 GPa. Each 1% of volume changes a by 0.30%, b by 0.35% and c by 0.35%.", "The integral of the spin density's size, which is 0.39 μB per atom, changes by −17.74% when squeezed and by +16.03% when stretched, so d ln m/d ln V is 8.44.", "The remaining notes are on the crystal's structure and ground state.", "Another structure of this formula, one from the Materials Project in space group Pm-3, lies 22 meV per atom below the crystal.", "DFT often gives a metal weak moments that the real one lacks, so this one's may not be real."]}, "run_times": {"this_property": ["r²SCAN relaxation in a fixed cell, 6 runs (8 atoms, 768 k-points, spin-polarised): from 40 s to 2.5 min (both of those: 4 steps) on 16 vCPUs, summing to 9.8 min."]}}